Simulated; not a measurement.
{"formula": "Hf4AuAl3", "space_group": "Pmm2", "property": "plasma frequency and Fermi velocity", "method": {"name": "r²SCAN", "program": "The DFT code and BoltzTraP2 26.3.1", "known_error": "In our tests on 28 metals, its plasma frequencies missed the measured ones by 13% in the median and were mostly too high, most of all in the magnets Fe and FeSn, at 1.7 and 2.6 times the measured."}, "notes": ["BoltzTraP2 interpolated the bands from 592 irreducible k-points. The sums over the Fermi surface are at 300 K, without spin–orbit coupling. The plasma frequency is Drude's, unscreened. All electrons are taken to have one mean free path λ, which isn't calculated. Correlations that make electrons heavier are left out."], "structure": {"cell": {"a": 3.289, "b": 4.237, "c": 10.922}, "sites": [["Hf", "1a", 0, 0, 0], ["Hf", "1b", 0, 0.5, 0.3233], ["Hf", "1c", 0.5, 0, 0.4921], ["Hf", "1d", 0.5, 0.5, 0.8284], ["Au", "1a", 0, 0, 0.7308], ["Al", "1b", 0, 0.5, 0.5898], ["Al", "1c", 0.5, 0, 0.231], ["Al", "1d", 0.5, 0.5, 0.0897]], "relaxed_in": "r²SCAN", "starting_structure": "a calculated one from the Alexandria database"}, "values": {"plasma_frequency_eV": 4.15, "rms_fermi_velocity_1e5_m_per_s": 4.31, "resistivity_times_mean_free_path_1e-16_ohm_m2": 13.2, "lowest_plasma_frequency_eV": 2.37, "highest_plasma_frequency_eV": 5.81, "resistivity_times_mean_free_path_along_best_axis_1e-16_ohm_m2": 7.18, "resistivity_times_mean_free_path_along_worst_axis_1e-16_ohm_m2": 33.8}, "ground_state": {"method": "r²SCAN", "program": "dft", "energy_above_hull_meV_per_atom": 45, "magnetic_order": "none"}, "notes_on_the_results": {"notes": ["The plasma frequency is 5.81 eV along a, 3.51 along b and 2.37 along c, with a root mean square of 4.15. On their own k-mesh, these sums have 0.68 states per eV and atom at the Fermi level.", "The resistivity times λ is 7.18 × 10⁻¹⁶ Ω m² along a, 16.9 along b and 33.8 along c, with a harmonic mean of 13.2."]}, "run_times": {"this_property": ["r²SCAN single point with band energies (8 atoms, 288 k-points, bands at 100 k-points): 32 s on 4 vCPUs (AMD EPYC).", "r²SCAN single point with band energies, 4 runs (8 atoms, 288 k-points): from 19 s (bands at 243 k-points) to 25 s (bands at 320 k-points) on 16 vCPUs (AMD EPYC), summing to 87 s.", "BoltzTraP2, band interpolation and Boltzmann transport, 3 runs (8 atoms, 7 bands): from 4 s (243 irreducible k-points) to 8 s (592 irreducible k-points) on 4 vCPUs (AMD EPYC), summing to 17 s.", "Together these used 26 vCPU-minutes."]}}